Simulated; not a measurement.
{"formula": "VMoP2", "space_group": "Imm2", "property": "Bader charges", "method": {"name": "r²SCAN, with Bader's analysis of the density", "program": "our DFT code", "known_error": "In our tests on over 100 crystals, our DFT code's and VASP's mean charges of an element differed by 0.01 e in the median, and by about 0.3 e at most, in perchlorates, where our DFT code's match a calculation with all the electrons."}, "notes": ["Sites are numbered by element in the order of the structure's list, and are given only where an element's atoms differ by 0.05 e or more.", "A Bader charge is not an oxidation state: in a salt it's usually smaller, and in an alloy it also counts how the atoms share the space.", "Our own script averages the atoms' charges, and gives any maximum of the density on a bond between two like atoms of a non-metal or metalloid to those atoms.", "Electrons between the atoms, as in an electride, count as an atom's unless the density has a maximum there."], "values": {"mean_charges_e": {"V": 1.16, "Mo": 0.77, "P": -0.97}, "charges_of_unlike_sites_e": {"P1": -1.01, "P2": -0.92}, "mean_basin_volumes_Å3": {"V": 9.5, "Mo": 13.8, "P": 16.0}}, "structure": {"cell": {"a": 3.179, "b": 3.196, "c": 10.879}, "sites": [["V", "2a", 0, 0, 0], ["Mo", "2b", 0, 0.5, 0.248], ["P", "2a", 0, 0, 0.5759], ["P", "2b", 0, 0.5, 0.835]], "relaxed_in": "r²SCAN", "starting_structure": "a calculated one, made by putting other elements into a structure from the Materials Project or the Crystallography Open Database and relaxing it with the learned potential PET-OMat"}, "ground_state": {"method": "r²SCAN", "program": "our DFT code", "energy_above_hull_meV_per_atom": 22, "magnetic_order": "none"}, "notes_on_the_results": {"notes": ["The remaining notes are on the crystal's structure and ground state.", "The crystal lies 22 meV per atom above another structure of this formula, one from our own calculations in space group P6_3/mmc."]}, "run_times": {"this_property": ["Our DFT code, r²SCAN single point with Bader charges (4 atoms, 3,969 k-points): 37 s on 4 vCPUs (Intel Xeon)."]}}